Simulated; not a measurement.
{"formula": "K3MnRe2O9", "space_group": "P-3m1", "property": "plasma frequency and Fermi velocity", "method": {"name": "r²SCAN+U (U = 1.7 eV on Mn)", "program": "The DFT code and BoltzTraP2 26.3.1", "known_error": "In our tests on 28 metals, its plasma frequencies missed the measured ones by 13% in the median and were mostly too high, most of all in the magnets Fe and FeSn, at 1.7 and 2.6 times the measured."}, "notes": ["BoltzTraP2 interpolated the bands from 885 irreducible k-points. The sums over the Fermi surface are at 300 K, without spin–orbit coupling. The plasma frequency is Drude's, unscreened. All electrons are taken to have one mean free path λ, which isn't calculated. Correlations that make electrons heavier are left out.", "These figures depend on the U, and this method can leave a real Mott insulator metallic.", "These are the figures of the magnetic order that is given, and can change much with that order.", "The remaining notes are on the crystal's structure and ground state.", "r²SCAN+U can choose the wrong magnetic order, or give one to a crystal that really has none."], "caution": "The crystal's structure or ground state is in some doubt; see the notes after the results.", "values": {"plasma_frequency_eV": 2.02, "rms_fermi_velocity_1e5_m_per_s": 3.37, "resistivity_times_mean_free_path_1e-16_ohm_m2": 44.4, "lowest_plasma_frequency_eV": 1.58, "highest_plasma_frequency_eV": 2.21, "resistivity_times_mean_free_path_along_best_axis_1e-16_ohm_m2": 38.1, "resistivity_times_mean_free_path_along_worst_axis_1e-16_ohm_m2": 66.5, "spin_polarisation_of_current_percent": -100}, "structure": {"cell": {"a": 5.6, "c": 6.927}, "sites": [["K", "1a", 0, 0, 0], ["K", "2d", "1/3", "2/3", 0.3353], ["Mn", "1b", 0, 0, 0.5], ["Re", "2d", "1/3", "2/3", 0.8297], ["O", "3e", 0.5, 0, 0], ["O", "6i", 0.1762, 0.8238, 0.6869]], "relaxed_in": "r²SCAN+U (U = 1.7 eV on Mn)", "starting_structure": "a calculated one from the Alexandria database"}, "ground_state": {"method": "r²SCAN+U", "program": "dft", "energy_above_hull_meV_per_atom": 36, "magnetic_order": "ferromagnetic"}, "notes_on_the_results": {"notes": ["The plasma frequency is 2.21 eV in the ab plane and 1.58 along c, with a root mean square of 2.02.", "The resistivity times λ is 38.1 × 10⁻¹⁶ Ω m² in the ab plane and 66.5 along c, with a harmonic mean of 44.4.", "The mean plasma frequency is 0.04 eV for the majority spin and 2.02 eV for the minority spin, which add in squares. In these sums the two spins have 0.00 and 0.17 states per eV and atom. With one relaxation time, the current's spin polarisation is 100%, in favour of the minority spin.", "The remaining notes are on the crystal's structure and ground state.", "The Mn ions lie on a symmetry axis and, by a rough count from the net moment, may have their d level partly filled. Uniform strains that split it led to no clearly lower state, but no run started from a Jahn–Teller distortion that alternates from ion to ion. So r²SCAN+U could have missed a gap that needs such a distortion, or an order of the orbitals or charges.", "The ground state's Fermi level lies about 0.8 eV above a gap of about 0.4 eV, with 1 electron between them for every 15 atoms.", "The crystal comes out as a metal with its U, which suits insulators: a U favours moments, and an order of charges or orbitals that would open a gap can be missed."]}, "run_times": {"this_property": ["r²SCAN+U single point with band energies, 8 runs (15 atoms, 864 k-points, spin-polarised): from 32 s (bands at 60 k-points) to 84 s (bands at 443 k-points) on 16 vCPUs (Intel Xeon), summing to 7.7 min.", "BoltzTraP2, band interpolation and Boltzmann transport, 4 runs (15 atoms, 6 bands): from 4 s (60 irreducible k-points) to 7 s (885 irreducible k-points) on 4 vCPUs (AMD EPYC), summing to 20 s.", "Together these used 2.1 vCPU-hours."]}}